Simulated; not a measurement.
{"formula": "Cu3TiO4", "space_group": "P2_1/c", "property": "magnetic ground state among collinear orders", "method": {"name": "r²SCAN+U (U = 1.4 eV on Ti)", "program": "dft", "known_error": "On oxides and halides with a U in our tests, it told rightly whether a magnet has a net moment or is an antiferromagnet in 158 of 184, missed measured ordered moments by 0.3 μB on average, and gave an order to 10 of 11 that really have none. Its competing phases and elements may have used one too. Put on one zero, their energies agreed within 0.13 meV per atom in nine of ten, but about one magnetic run in fifty ended in another state."}, "notes": ["The moments are spins alone, and a site's is that within a sphere whose radius is about 0.4 of its atom's shortest bond.", "A label such as Cu1 counts that element's sites, in the structure's order.", "r²SCAN binds monovalent Cu in oxides too weakly against divalent Cu and the metal, by about 0.1 eV for each Cu atom in our test against measurement. So it makes Cu₂O unstable against CuO and Cu, though the real one is stable."], "caution": "Some of these results are doubtful; see the notes after them.", "structure": {"cell": {"a": 3.06, "b": 11.43, "c": 5.845, "beta": 116.87}, "sites": [["Cu", "2a", 0, 0, 0], ["Cu", "4e", 0.3042, 0.2493, 0.329], ["Ti", "2c", 0, 0, 0.5], ["O", "4e", 0.2447, 0.0931, 0.8057], ["O", "4e", 0.3552, 0.0891, 0.3425]], "relaxed_in": "r²SCAN+U (U = 1.4 eV on Ti)", "starting_structure": "a calculated one from the Materials Project"}, "values": {"magnetic_order": "antiferromagnetic", "kind_of_order_is_decided_in_this_method": true, "net_moment_μB_per_formula_unit": 0.0, "site_moments_μB": {"Cu1": [0.62, -0.62], "O1": [0.08, -0.08], "O2": [0.06, -0.06]}, "list_of_orders": [{"order": "the ground state's order (spins opposed in all of the Cu1–Cu1 pairs at 3.06 Å, none at 5.23 Å, half at 6.42 Å and half at 6.52 Å)", "energy_meV_per_magnetic_atom": -3.9}, {"order": "spins opposed in half of the Cu1–Cu1 pairs at 3.06 Å, half at 5.23 Å, half at 6.42 Å and none at 6.52 Å", "energy_meV_per_magnetic_atom": -3.2}, {"order": "spins opposed in none of the Cu1–Cu1 pairs at 3.06 Å, all at 5.23 Å, half at 6.42 Å and half at 6.52 Å", "energy_meV_per_magnetic_atom": -3.2}, {"order": "spins opposed in half of the Cu1–Cu1 pairs at 3.06 Å, half at 5.23 Å, half at 6.42 Å and all at 6.52 Å", "energy_meV_per_magnetic_atom": -3.1}, {"order": "parallel spins", "energy_meV_per_magnetic_atom": 0}]}, "ground_state": {"method": "r²SCAN+U", "program": "dft", "energy_above_hull_meV_per_atom": 65}, "notes_on_the_results": {"notes": ["By their coarse meshes of k-points, the list's energies can be several meV off.", "Started from a learned potential's guess instead, DFT relaxes the crystal into another form, with space group Pnnm and 11.72 Å³ per atom, which is 29 meV per atom lower. That form is antiferromagnetic, with moments of up to 0.63 μB within atomic spheres.", "Another structure of this formula, one from the Materials Project in space group Pnnm, lies 29 meV per atom below the crystal.", "Spins are opposed in all of the Cu1–Cu1 pairs at 3.06 Å. The spins form (1 0 −1) layers 1.5 Å apart, two up and two down.", "This is the lowest state found from 11 collinear starts. The list's distances and energies, per magnetic atom, are from rougher runs with fewer k-points, on the structure relaxed from parallel spins. With the two compared states relaxed and with the full k-points, this state lies 4.0 meV per magnetic atom below parallel spins. The list leaves out further states, from +0.3 up. The atoms that count as magnetic here are 1/3 of the Cu.", "The crystal has moments on Cu, which has no U, and in our tests on such compounds the gap in r²SCAN+U was typically a third of HSE06's."]}}